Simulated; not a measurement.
{"property": "XPS core-level shifts at a defect", "host": "4H-SiC", "formula": "SiC", "space_group": "P6_3mc", "defect": "Zn on a site of Si", "symbol": "Zn_Si(-2)", "charge": -2, "series": ["Core-level shifts of the host's atoms around a guest on a site of Si in 4H-SiC"], "method": "Every value is calculated by DFT, and not measured, in the plane-wave PAW program VASP 6.6.1. The cell has 160 sites, on a lattice from r²SCAN in our DFT code, with one mean-value k-point, a cutoff of 410 eV, a finer grid for the density than usual and the PAW files C, Si_GW and Zn. The start is the lowest state of this charge in an earlier search of many sites, shapes and spins, in r²SCAN and HSE06. Its relaxation is in the meta-GGA r²SCAN, as a closed shell. That state's bonds, charges and core levels are used to choose at most three atoms, within 5.5 Å of the defect. On that structure, r²SCAN, the screened hybrid HSE06 and the GGA PBEsol give each one's binding energy as the difference of two total energies (ΔSCF), without and with a whole core hole. Its electron leaves the cell, the valence electrons relax, and the atoms and the other core electrons are held. The hole has no spin, and there is no spin–orbit coupling. Such an energy holds a constant of the PAW file, so only its shift is given, from a reference in the same supercell. Our own code aligns each cell with the perfect one by its far atoms' core levels, and takes out the potential of a charged defect's images, as Kumagai and Oba's point charges (Phys. Rev. B 89, 195205) in the crystal's calculated static permittivity. Bader charges are from critic2, with the smooth valence density summed in the whole density's basins, so they can differ from all-electron ones. The warm-ups start from neutral atoms' density, which in a charged cell draws a harmless warning from VASP's mixer (BRMIX).", "definitions": "A positive shift is to a higher binding energy. It's that between two peaks of one sample, with one Fermi level, in the limit of few defects. A defect that moves the Fermi level also moves all the peaks together, which isn't counted. A charged defect's own potential is counted, with no screening by free carriers or by a nearby defect of the other sign. The initial-state part is from the Kohn–Sham core level in the ground state, and the screening part is the rest, which is negative where the electrons screen the hole better than at the reference. The final state is the one that an SCF with a closed shell reached, and there are no satellites, widths or intensities. Few atoms lie beside a dilute defect, so a shift doesn't show that its peak could be seen. A small v is a vacancy.", "lab_check": "This method missed its lab check, whose mark was a mean miss of 25%. On 36 shifts of a host's atom with one or two known bonds changed, r²SCAN's mean miss was 0.63 eV, or 56% of the measured shifts' mean size (59% in HSE06 and 52% in PBEsol). Of the 34 that were measured at 0.3 eV or more, it gave 33 the right sign and 1 almost no shift, but it gave the smaller shift of Si–H in silicon the wrong sign. All are lines of O, C, Si, Ge or As, so no metal's line was checked, and none was measured at a lone defect in a bulk crystal. They are of the same bond at a surface, at an interface or in a film, where its strain, screening and charge differ. Our shift was too large in 13 of the 14 where our defect was charged (mostly O–H), and too small in 15 of the 22 where it was neutral. On 6 shifts between two forms of a guest, mostly in heavily doped or implanted samples, r²SCAN's mean miss was 2.55 eV (89%), with every sign right. Most of that miss is from two shifts in SiO₂ between forms of opposite charge, which it made about 2.5 times too large.", "known_error": "In our tests in r²SCAN, a cell about twice as large moved 35 shifts at 16 charged defects by a mean 0.02 eV (1.5% of their mean size) and at most 0.08, and 12 shifts at 6 neutral ones by a mean 0.04 eV (6%) and at most 0.15, at a deep defect in silicon. A cutoff of 600 eV with harder PAW files for the light elements moved 20 shifts by a mean 0.01 eV (0.7%). Like atoms' core levels in the perfect cells differ by up to 0.04 eV, and mostly by under 0.01, so a shift of under 0.1 eV means little. Searching 47 defects again, with three times the random moves, found a state that was over 0.1 eV lower at 5 of their 154 stable charges (3%), all in oxides.", "notes": ["Zn's own line isn't given, as this defect is the reference for Zn's other forms in this crystal.", "In our tests on a few gas molecules, the frozen core of this PAW file for Si made Si 2p shifts about 10% larger than all-electron ΔSCF's in PySCF with bonds to F or Cl, and about 20% with bonds to O."], "lines": [{"line": "C 1s", "atom": "C4", "which": "the C whose bonds the defect changes most, or one of several such, which is on or near a site of its own, 2.0 Å from the nearest part of the defect", "neighbours_in_r²SCAN": "3 Si at 1.82 Å and 1 Zn at 2.03 Å", "Bader_charge_in_r²SCAN_e": -2.62, "against": "the line of C on the same kind of site in the perfect crystal", "shift_eV": {"r²SCAN": -1.77, "HSE06": -1.81, "PBEsol": -1.67}, "shift_from_the_mean_line_of_all_its_sites_eV": {"r²SCAN": -1.75, "HSE06": -1.78, "PBEsol": -1.65}, "agreement_between_methods": "The three methods agree on the sign. They span 0.14 eV, or 8% of their mean size.", "parts_in_r²SCAN_eV": {"initial_state": -1.71, "screening": -0.06}, "alignment_and_images_included_in_r²SCAN_eV": -0.71, "reference_sites_in_r²SCAN": [{"share": 0.5, "neighbours": "4 Si at 1.88 to 1.90 Å", "Bader_charge_e": -2.77, "shift_from_the_mean_eV": -0.03}, {"is_this_atom's": true, "share": 0.5, "neighbours": "4 Si at 1.89 Å", "Bader_charge_e": -2.77, "shift_from_the_mean_eV": 0.03}]}, {"line": "Si 2p", "atom": "Si6", "which": "of the Si at and around the defect, the one with the largest initial-state shift, which is on or near a site of its own, 3.1 Å from the nearest part of the defect", "neighbours_in_r²SCAN": "4 C at 1.82 to 1.91 Å", "Bader_charge_in_r²SCAN_e": 2.78, "against": "the line of Si on the same kind of site in the perfect crystal", "shift_eV": {"r²SCAN": -0.99, "HSE06": -0.99, "PBEsol": -0.97}, "shift_from_the_mean_line_of_all_its_sites_eV": {"r²SCAN": -0.97, "HSE06": -0.98, "PBEsol": -0.94}, "agreement_between_methods": "The three methods agree on the sign. They span 0.02 eV, or 2% of their mean size.", "parts_in_r²SCAN_eV": {"initial_state": -0.99, "screening": 0.0}, "alignment_and_images_included_in_r²SCAN_eV": -0.69, "reference_sites_in_r²SCAN": [{"share": 0.5, "neighbours": "4 C at 1.88 to 1.89 Å", "Bader_charge_e": 2.77, "shift_from_the_mean_eV": -0.02}, {"is_this_atom's": true, "share": 0.5, "neighbours": "4 C at 1.89 to 1.90 Å", "Bader_charge_e": 2.76, "shift_from_the_mean_eV": 0.02}]}], "structure_in_r²SCAN": {"shape": "One Zn lies on a 4-fold site of Si, with 4 C at 2.03 to 2.04 Å. The site of Si that holds Zn is of kind 2 of 2, which has 4 C at 1.89 to 1.90 Å in the perfect crystal.", "largest_force_eV_per_Å": 0.02, "triplet_above_the_closed_shell_at_this_structure_and_k_point_eV": 2.52, "nearest_and_most_shifted_atoms": {"columns": "atom, x, y and z (Å from the defect's middle), Bader charge (e), and initial-state shift (eV; C 1s and Si 2p) from its own site in the perfect crystal, or for one of the defect's own atoms from its reference", "rows": ["Zn1 0.000 0.000 0.000 +0.84 –", "C2 1.660 -0.953 -0.684 -2.62 -1.73", "C3 0.003 1.915 -0.684 -2.62 -1.73", "C4 -1.660 -0.958 -0.683 -2.62 -1.71", "C5 0.002 0.001 2.041 -2.61 -1.68", "Si6 1.553 -2.640 -0.018 +2.78 -0.99", "Si7 -1.511 2.665 -0.018 +2.78 -0.99", "Si8 -1.551 -2.644 -0.017 +2.77 -0.98", "Si9 -3.067 -0.021 -0.018 +2.77 -0.97", "Si10 1.517 2.668 -0.019 +2.78 -0.98", "Si11 3.069 -0.019 -0.018 +2.77 -0.97", "Si12 -1.516 -0.875 2.522 +2.78 -0.95", "Si13 0.002 1.753 2.522 +2.78 -0.95", "Si14 1.519 -0.875 2.522 +2.78 -0.95", "Si15 -1.549 -0.892 -2.499 +2.78 -0.94", "Si16 1.552 -0.892 -2.500 +2.78 -0.95"]}, "primitive_cell_Å": ["3.0779 0.0000 0.0000", "-1.5390 2.6655 0.0000", "0.0000 0.0000 10.0772"], "supercell_matrix": [[0, 4, 0], [2, -1, -1], [-5, -2, 0]], "nearest_image_Å": 12.3}, "run_times": ["r²SCAN relaxation in VASP, with core levels and a triplet's single point (160 atoms): 436 s on 16 vCPUs (AMD EPYC).", "r²SCAN relaxation of the perfect cell in VASP, with core levels (160 atoms): 178 s on 16 vCPUs (AMD EPYC).", "r²SCAN single point in VASP, and its Bader charges in critic2, 2 runs (160 atoms): 303 to 429 s each on 16 vCPUs (AMD EPYC).", "r²SCAN single points without a core hole and with each, in VASP, from a semilocal warm-up, 3 runs (160 atoms): 563 to 649 s each on 16 vCPUs (AMD EPYC, Intel Xeon).", "HSE06 single point without a core hole, in VASP, from a semilocal warm-up, 2 runs (160 atoms): 517 to 871 s each on 16 vCPUs (AMD EPYC, Intel Xeon).", "HSE06 single point with a core hole, in VASP, from a semilocal warm-up, 6 runs (160 atoms): 405 to 798 s each on 16 vCPUs (AMD EPYC, Intel Xeon).", "PBEsol single points without a core hole and with each, in VASP, from a semilocal warm-up, 3 runs (160 atoms): 200 to 288 s each on 16 vCPUs (AMD EPYC).", "PBEsol single point without a core hole, in VASP, from a semilocal warm-up (160 atoms): 79 s on 16 vCPUs (AMD EPYC)."]}